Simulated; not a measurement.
{"formula": "Rh2GaSn", "space_group": "P4/mmm", "property": "Bader charges", "method": {"name": "r²SCAN, with Bader's analysis of the density", "program": "our DFT code", "known_error": "In our tests on over 100 crystals, our DFT code's and VASP's mean charges of an element differed by 0.01 e in the median, and by about 0.3 e at most, in perchlorates, where our DFT code's match a calculation with all the electrons."}, "notes": ["A Bader charge is not an oxidation state: in a salt it's usually smaller, and in an alloy it also counts how the atoms share the space.", "Our own script averages the atoms' charges, and gives any maximum of the density on a bond between two like atoms of a non-metal or metalloid to those atoms.", "Electrons between the atoms, as in an electride, count as an atom's unless the density has a maximum there.", "The values leave out spin–orbit coupling."], "values": {"mean_charges_e": {"Rh": -0.63, "Ga": 0.62, "Sn": 0.64}, "mean_basin_volumes_Å3": {"Rh": 16.9, "Ga": 11.3, "Sn": 15.9}}, "structure": {"cell": {"a": 3.007, "c": 6.75}, "sites": [["Rh", "2g", 0, 0, 0.2267], ["Ga", "1c", 0.5, 0.5, 0], ["Sn", "1d", 0.5, 0.5, 0.5]], "relaxed_in": "r²SCAN", "starting_structure": "a calculated one from the Alexandria database"}, "ground_state": {"method": "r²SCAN", "program": "our DFT code", "energy_above_hull_meV_per_atom": 117, "magnetic_order": "none"}, "run_times": {"this_property": ["Our DFT code, r²SCAN single point with Bader charges (4 atoms, 3,388 k-points): 13 s on 4 vCPUs (AMD EPYC)."]}}